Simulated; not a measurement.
{"formula": "ZrCoAl3", "space_group": "Pnma", "property": "relaxed structure and formation energy", "method": {"name": "r²SCAN", "program": "dft", "known_error": "On alloys and other crystals with few anions or none in our tests, it missed measured formation enthalpies by 0.05 eV per atom and volumes by 1.5% on average. Its competing phases and elements may have used any of our builds. Put on one zero, their energies agreed within 0.13 meV per atom in nine of ten, but about one magnetic run in fifty ended in another state."}, "notes": ["A learned potential took the relaxation's first steps, and DFT finished it. No distortion of lower symmetry was looked for, except any that an order of spins or orbitals brings, so the crystal may be unstable against one.", "The hull is built from a list of measured and predicted phases of these elements, in the same method. Most of those were relaxed by a learned potential and then loosely by DFT, which in a few left the potential's cell as it was.", "In our tests the cohesive energies of 22 transition metals missed by 0.4 eV per atom on average, and a compound carries its elements' errors in proportion.", "The states at the Fermi level are averaged over about 0.1 eV.", "A label such as Al1 counts that element's sites, in the structure's order.", "The formation energy is relative to ω-Zr (lower in r²SCAN than its usual form), ferromagnetic fcc Co (lower in r²SCAN than its usual form) and fcc Al.", "Our list of phases has no other structure of this formula, so none was compared.", "r²SCAN puts the magnetic metals Cr, Fe and Co too low in energy beside many of their compounds, so one that has been made can seem unstable, most of all where that element is among its competing phases. In our tests, the formation energies of CoSb, Co₂P, Zr₂Co, HfCo₂, FeGe, FeSi and Cr₃Si lay about 0.1 to 0.2 eV per atom above measured ones, but those of Pt's alloys with Cr or Fe (CrPt₃, FePt, FePt₃ and Fe₃Pt) lay about as far below."], "values": {"formation_energy_eV_per_atom": -0.483, "energy_above_hull_meV_per_atom": 96, "cohesive_energy_eV_per_atom": 4.72, "band_gap_eV": 0.0, "states_at_fermi_level_per_eV_per_atom": 0.59, "unenhanced_sommerfeld_coefficient_mJ_per_K2_per_mol_of_atoms": 1.4, "density_g_per_cm3": 4.84, "volume_Å3_per_atom": 15.85, "magnetic_order": "none", "dimensions_of_bonding": 3, "is_polar": false, "nearest_neighbours_Å": {"Co–Al": 2.3, "Zr–Al": 2.88}, "neighbours": {"Zr": "11 Al at 2.88 to 3.60 Å, 2 Co at 3.03 Å and 2 Zr at 3.64 Å [2 more Co at 3.50 to 3.56 Å]", "Co": "7 Al at 2.30 to 2.43 Å and 2 Zr at 3.03 Å", "Al1": "3 Co (1 at 2.37 and 2 at 2.43 Å), 6 Al at 2.58 to 2.97 Å and 3 Zr (2 at 2.89 and 1 at 3.04 Å)", "Al2": "2 Co at 2.40 Å, 6 Al at 2.58 to 2.85 Å and 4 Zr (2 at 2.88, 1 at 3.27 and 1 at 3.60 Å)", "Al3": "2 Co at 2.30 and 2.32 Å (153° apart), 6 Al (2 at 2.84, 2 at 2.85 and 2 at 2.97 Å) and 4 Zr (2 at 3.04, 1 at 3.08 and 1 at 3.26 Å) [distorted cuboctahedron]"}, "shortest_distances_of_other_pairs_Å": {"Co–Co": 3.91}, "lowest_mixture_of_other_formulas": [{"formula": "ZrAl2", "space_group": "P6_3/mmc", "share_of_atoms": 0.6, "formation_energy_eV_per_atom": -0.607, "structure_is_from": "the Materials Project"}, {"formula": "CoAl", "space_group": "Pm-3m", "share_of_atoms": 0.4, "formation_energy_eV_per_atom": -0.537, "structure_is_from": "the Materials Project"}], "energy_above_that_mixture_meV_per_atom": 96}, "structure": {"cell": {"a": 7.949, "b": 3.912, "c": 10.195}, "sites": [["Zr", "4c", 0.1921, 0.25, 0.0153], ["Co", "4c", 0.1064, 0.25, 0.3522], ["Al", "4c", 0.0536, 0.25, 0.581], ["Al", "4c", 0.3538, 0.25, 0.72], ["Al", "4c", 0.3888, 0.25, 0.2961]], "relaxed_in": "r²SCAN", "before_relaxation": {"source": "a calculated one from the Alexandria database", "space_group": "Pnma", "cell": {"a": 7.978, "b": 3.925, "c": 10.292}, "sites": [["Zr", "4c", 0.1887, 0.25, 0.0154], ["Co", "4c", 0.1023, 0.25, 0.3512], ["Al", "4c", 0.0566, 0.25, 0.5804], ["Al", "4c", 0.3569, 0.25, 0.7185], ["Al", "4c", 0.3863, 0.25, 0.2991]]}}, "notes_on_the_results": {"notes": ["No lower state came from starting with parallel or opposed spins."]}, "run_times": {"relaxation_and_ground_state": ["The learned potential PET-OMat, first guess at the structure, which DFT may not use (20 atoms): 9 s on 4 vCPUs (AMD EPYC).", "r²SCAN single point, 2 runs (20 atoms): 19 s (144 k-points, light settings) and 31 s (36 k-points, spin-polarised) on 4 vCPUs (AMD EPYC).", "r²SCAN single point, 9 runs: from 9 s (20 atoms, 144 k-points, spin-polarised, light settings) to 48 s (40 atoms, 72 k-points, spin-polarised, light settings) on 16 vCPUs, summing to 3.2 min.", "r²SCAN relaxation (20 atoms, 120 k-points, 6 steps): 17 s on 16 vCPUs (AMD EPYC).", "r²SCAN single point with band energies (20 atoms, 144 k-points, bands at 156 k-points): 14 s on 16 vCPUs (AMD EPYC).", "Together these used 64 vCPU-minutes."]}}